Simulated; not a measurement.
{"formula": "CaRh2GaP", "space_group": "I4mm", "property": "electric field gradients and quadrupole couplings", "method": {"name": "r²SCAN", "program": "dft", "known_error": "In our tests on 74 crystals, 83 quadrupole couplings of various elements lay typically 10% from the measured ones, and within 25% four times in five, though small ones can be far off."}, "notes": ["The gradients are for atoms at rest. Vzz is the tensor's principal value of largest size. A coupling is the size of eQVzz/h, for the isotope's tabulated quadrupole moment Q (Stone, IAEA, INDC(NDS)-0833, 2021)."], "caution": "Some of these results are doubtful; see the notes after them.", "structure": {"cell": {"a": 4.07, "c": 10.199}, "sites": [["Ca", "2a", 0, 0, 0], ["Rh", "4b", 0, 0.5, 0.2371], ["Ga", "2a", 0, 0, 0.3762], ["P", "2a", 0, 0, 0.6278]], "relaxed_in": "r²SCAN", "starting_structure": "a calculated one from the Open Quantum Materials Database"}, "values": {"sites": {"Ca": {"Vzz_1e21_V_per_m2": -2.19, "asymmetry": 0.0, "isotope": "43Ca", "quadrupole_coupling_size_MHz": 2.16, "highest_NQR_line_MHz": 0.464}, "Rh": {"Vzz_1e21_V_per_m2": -0.74, "asymmetry": 0.54}, "Ga": {"Vzz_1e21_V_per_m2": 1.72, "asymmetry": 0.0, "Vzz_axis": "along c (towards a neighbouring P)", "isotope": "69Ga", "quadrupole_coupling_size_MHz": 7.11, "highest_NQR_line_MHz": 3.56}, "P": {"Vzz_1e21_V_per_m2": 1.68, "asymmetry": 0.0}}}, "ground_state": {"method": "r²SCAN", "program": "dft", "energy_above_hull_meV_per_atom": 0, "magnetic_order": "none"}, "notes_on_the_results": {"notes": ["By Löwdin's projections, Ga's p orbital along the axis of Vzz holds 0.72 electrons, and the two across it 0.81 each on average. These counts move charge from anions to cations, so they compare only between sites with like neighbours, and to about 0.03 electron. In our tests an imbalance of under 0.2 electron followed the gradient poorly.", "At Ca, Rh and P, a coarser mesh of k-points may change the gradient by up to a quarter, or by 0.04 × 10²¹ V/m² where it is small."]}, "run_times": {"this_property": ["r²SCAN single point with electric field gradients, 2 runs (5 atoms): 24 s (2,304 k-points) and 38 s (4,608 k-points) on 4 vCPUs (AMD EPYC).", "r²SCAN single point (5 atoms, 1,125 k-points): 14 s on 4 vCPUs (AMD EPYC).", "Together these used 5.1 vCPU-minutes."]}}